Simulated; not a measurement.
{"formula": "La2Mn2Zn15", "space_group": "R-3m", "property": "relaxed structure and formation energy", "method": {"name": "r²SCAN", "program": "dft", "known_error": "On magnetic metals in our tests, it missed measured formation enthalpies by 0.08 eV per atom and volumes by 2% on average. Its competing phases and elements may have used any of our builds. Put on one zero, their energies agreed within 0.13 meV per atom in nine of ten, but about one magnetic run in fifty ended in another state."}, "notes": ["A learned potential took the relaxation's first steps, and DFT finished it. No distortion of lower symmetry was looked for, except any that an order of spins or orbitals brings, so the crystal may be unstable against one.", "The hull is built from a list of measured and predicted phases of these elements, in the same method. Most of those were relaxed by a learned potential and then loosely by DFT, which in a few left the potential's cell as it was.", "In our tests the cohesive energies of 22 transition metals missed by 0.4 eV per atom on average, and a compound carries its elements' errors in proportion.", "The states at the Fermi level are averaged over about 0.1 eV.", "A label such as Zn1 counts that element's sites, in the structure's order.", "Our list of phases has no other structure of this formula, so none was compared.", "r²SCAN can give a metal moments that are too large, or that the real one lacks, and can choose the wrong order."], "values": {"formation_energy_eV_per_atom": -0.272, "energy_above_hull_meV_per_atom": 10, "cohesive_energy_eV_per_atom": 2.19, "band_gap_eV": 0.0, "states_at_fermi_level_per_eV_per_atom": 0.27, "unenhanced_sommerfeld_coefficient_mJ_per_K2_per_mol_of_atoms": 0.64, "density_g_per_cm3": 7.28, "volume_Å3_per_atom": 16.42, "magnetic_order": "antiferromagnetic", "kind_of_order_is_decided_in_this_method": true, "net_moment_μB_per_formula_unit": 0.0, "dimensions_of_bonding": 3, "is_polar": false, "nearest_neighbours_Å": {"Mn–Mn": 2.58, "Zn–Zn": 2.58, "La–Mn": 3.21}, "neighbours": {"La": "1 Mn at 3.21 Å and 18 Zn at 3.24 to 3.47 Å", "Mn": "1 Mn at 2.58 Å, 12 Zn (3 at 2.76, 3 at 2.84 and 6 at 2.88 Å) and 1 La at 3.21 Å", "Zn1": "8 Zn (4 at 2.58 and 4 at 2.62 Å), 2 Mn at 2.76 Å and 2 La at 3.47 Å [icosahedron]", "Zn2": "8 Zn (4 at 2.58, 2 at 2.74 and 2 at 2.81 Å), 2 Mn at 2.88 Å and 2 La at 3.25 Å [distorted icosahedron]", "Zn3": "8 Zn (4 at 2.62, 2 at 2.74 and 2 at 2.81 Å), 1 Mn at 2.84 Å and 3 La (1 at 3.24, 1 at 3.37 and 1 at 3.47 Å) [distorted icosahedron]"}, "lowest_mixture_of_other_formulas": [{"formula": "La3Zn22", "space_group": "I4_1/amd", "share_of_atoms": 0.789, "formation_energy_eV_per_atom": -0.314, "structure_is_from": "the Materials Project"}, {"formula": "Mn2Zn", "space_group": "I4/mmm", "share_of_atoms": 0.158, "formation_energy_eV_per_atom": -0.093, "structure_is_from": "our own calculations"}, {"formula": "LaZn4", "space_group": "Cmcm", "share_of_atoms": 0.053, "formation_energy_eV_per_atom": -0.372, "structure_is_from": "the Materials Project"}], "energy_above_that_mixture_meV_per_atom": 10}, "structure": {"cell": {"a": 9.036, "c": 13.236}, "sites": [["La", "6c", 0, 0, 0.3397], ["Mn", "6c", 0, 0, 0.0976], ["Zn", "9d", 0.5, 0, 0.5], ["Zn", "18f", 0.2852, 0, 0], ["Zn", "18h", 0.1658, 0.8342, 0.4867]], "relaxed_in": "r²SCAN", "before_relaxation": {"source": "a calculated one from the Alexandria database", "space_group": "R-3m", "cell": {"a": 9.1, "c": 13.408}, "sites": [["La", "6c", 0, 0, 0.3379], ["Mn", "6c", 0, 0, 0.0992], ["Zn", "9d", 0.5, 0, 0.5], ["Zn", "18f", 0.2816, 0, 0], ["Zn", "18h", 0.1658, 0.8342, 0.4846]]}}, "notes_on_the_results": {"notes": ["The formation energy is relative to double hcp La, antiferromagnetic δ-Mn (lower in r²SCAN than its usual form) and hcp Zn.", "It has no gap, as the valence and conduction bands overlap, by at least 0.46 eV."]}, "run_times": {"relaxation_and_ground_state": ["The learned potential PET-OMat, first guess at the structure, which DFT may not use (19 atoms): 10 s on 4 vCPUs (Intel Xeon).", "r²SCAN single point (19 atoms, 32 k-points, spin-polarised): 25 s on 4 vCPUs (Intel Xeon).", "r²SCAN single point, 14 runs (spin-polarised): from 7 s (19 atoms, 6×6×6 k-mesh, light settings) to 83 s (38 atoms, 200 k-points) on 16 vCPUs, summing to 7.2 min.", "r²SCAN relaxation, 5 runs (spin-polarised): from 22 s (19 atoms, 112 k-points, 5 steps) to 95 s (38 atoms, 200 k-points, 4 steps) on 16 vCPUs (Intel Xeon), summing to 4.3 min.", "r²SCAN single point with band energies, 3 runs (19 atoms, 400 k-points, spin-polarised): from 56 s (bands at 26 k-points) to 83 s (bands at 44 k-points) on 16 vCPUs (Intel Xeon), summing to 3.4 min.", "Together these used 4.0 vCPU-hours."]}}